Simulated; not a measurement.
{"formula": "Cu3MgFe2O8", "space_group": "R-3m", "property": "vacancy", "of": {"defect": "Cu vacancy", "charge": 0}, "method": {"name": "r²SCAN+U (U = 2.5 eV on Fe) supercell, relaxed in a fixed cell", "program": "dft", "known_error": ""}, "notes": ["It is in a ferrimagnetic supercell of 84 atoms that repeats every 10.1 Å.", "No start put an electron or a hole on a chosen atom, so a lower state in which one is trapped may have been missed.", "In the compound the chemical potential of Cu is at most its element's, and wherever it is lower, the vacancy costs less by as much.", "The remaining notes are on the crystal's structure and ground state.", "r²SCAN binds monovalent Cu in oxides too weakly against divalent Cu and the metal, by about 0.1 eV for each Cu atom in our test against measurement. So it makes Cu₂O unstable against CuO and Cu, though the real one is stable.", "r²SCAN+U can choose the wrong magnetic order, or give one to a crystal that really has none."], "caution": "The crystal's structure or ground state is in some doubt; see the notes after the results.", "structure": {"cell": {"a": 5.864, "c": 14.327}, "sites": [["Cu", "9d", 0.5, 0, 0.5], ["Mg", "3a", 0, 0, 0], ["Fe", "6c", 0, 0, 0.3794], ["O", "6c", 0, 0, 0.2479], ["O", "18h", 0.158, 0.842, 0.089]], "relaxed_in": "r²SCAN+U (U = 2.5 eV on Fe)", "starting_structure": "a calculated one, made by putting other elements into a structure from the Materials Project or the Crystallography Open Database and relaxing it with the learned potential PET-OMat"}, "values": {"formation_energy_with_its_atom_put_in_its_element_eV": 2.57, "the_same_with_no_atom_moved_eV": 3.92, "element_as": "fcc Cu (space group Fm-3m)", "change_of_net_moment_muB": -1.0}, "ground_state": {"method": "r²SCAN+U", "program": "dft", "energy_above_hull_meV_per_atom": 21, "magnetic_order": "ferrimagnetic"}, "notes_on_the_results": {"notes": ["Relaxing moves the nearest atoms: 6 O by 0.20 Å outwards on average.", "A learned potential (PET-OMat) gave DFT its first guess, and found no other low minimum by pushing the atoms around this vacancy.", "The remaining notes are on the crystal's structure and ground state.", "The crystal comes out as a metal with its U, which suits insulators: a U favours moments, and an order of charges or orbitals that would open a gap can be missed."]}, "run_times": {"this_property": ["The learned potential PET-OMat, relaxations of a supercell with a vacancy (83 atoms, 1 defect position): 1.9 min on 16 vCPUs (AMD EPYC).", "r²SCAN+U relaxation in a fixed cell, 2 runs (3×3×3 k-mesh, spin-polarised): 1.8 min (84 atoms, 5 steps) and 4.2 min (83 atoms, 4 steps) on 16 vCPUs.", "r²SCAN+U single point, 3 runs (spin-polarised): from 36 s (14 atoms, 1,152 k-points) to 6.8 min (83 atoms, 192 k-points) on 16 vCPUs (AMD EPYC), summing to 8.7 min.", "r²SCAN+U single point (14 atoms, 162 k-points, spin-polarised): 22 s on 4 vCPUs (AMD EPYC).", "Together these used 4.4 vCPU-hours.", "Its runs, timed or not, include those on the perfect crystal, but not any shared ones behind its element's energy."]}}